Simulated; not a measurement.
{"material": "amorphous Si₈₂Al₁₈ oxynitride with 23% N", "nominal_atomic_percent": {"Al": 6.63, "N": 14.52, "O": 48.62, "Si": 30.22}, "how_its_cells_were_made": "The learned potential PET-MAD-S 1.6 cooled 6 melts of about 102 atoms (starting temperature 3900 to 4400 K) at 86 to 96 K/ps, with its pressure corrected to DFT's, to 45% of their starting temperature, and then to 300 K in a few ps. VASP, in r²SCAN+rVV10 without spin, then relaxed each glass's atoms and volume at 0 K. Springs kept the hot anions from pairing. So fast a quench leaves more disorder than a real glass has, and the composition may really crystallise or unmix.", "cell": "Number 1 of 6. One cell's values scatter about the glass's.", "atoms_in_the_cell": {"Al": 7, "N": 15, "O": 50, "Si": 31}, "structure": {"method": "A learned potential's quench, last relaxed in r²SCAN+rVV10 by our DFT code.", "cubic_cell_side_angstrom": 10.935, "positions_angstrom": {"Al": [[4.99, 8.99, 9.95], [2.22, 3.96, 10.6], [4.07, 7.58, 7.35], [9.28, 10.83, 10.55], [9.87, 8.79, 2.42], [7.46, 9.28, 0.58], [10.81, 1.76, 9.4]], "N": [[10.2, 7.03, 1.76], [9.29, 9.12, 0.53], [9.12, 1.03, 6.44], [5.6, 5.17, 5.76], [6.64, 6.63, 3.63], [3.9, 4.63, 0.02], [4.36, 3.0, 7.7], [4.33, 5.83, 8.24], [8.08, 7.16, 5.93], [8.14, 4.18, 9.35], [0.24, 10.07, 2.42], [4.02, 0.74, 4.06], [9.0, 4.09, 6.51], [9.1, 8.33, 4.02], [9.36, 5.5, 4.06]], "O": [[7.13, 6.22, 8.11], [7.93, 0.16, 0.86], [6.31, 2.02, 9.55], [0.47, 4.64, 2.65], [2.63, 9.39, 3.75], [6.16, 5.8, 10.42], [4.05, 7.33, 10.44], [6.84, 8.8, 2.08], [7.05, 3.23, 0.66], [10.6, 3.2, 8.51], [7.56, 9.98, 5.58], [4.29, 9.56, 0.49], [5.17, 9.06, 4.07], [0.85, 4.96, 10.46], [10.05, 5.71, 8.43], [4.66, 2.54, 1.88], [0.01, 0.71, 0.05], [2.32, 3.15, 4.0], [0.29, 6.0, 5.98], [2.4, 3.52, 1.49], [8.62, 2.27, 2.37], [1.99, 2.28, 6.65], [2.19, 8.3, 1.42], [0.17, 0.51, 8.22], [4.59, 7.42, 2.11], [4.47, 4.87, 2.97], [8.54, 6.71, 10.44], [7.52, 1.94, 4.9], [2.06, 2.63, 9.41], [0.25, 3.64, 5.2], [6.64, 8.99, 10.05], [2.7, 7.35, 6.31], [2.28, 0.13, 1.55], [2.65, 4.71, 6.23], [8.98, 1.78, 10.07], [4.17, 9.14, 8.39], [9.86, 9.42, 6.61], [8.95, 4.7, 1.59], [0.1, 7.45, 10.06], [8.91, 10.39, 8.89], [5.53, 0.47, 7.55], [6.36, 0.8, 2.65], [8.7, 0.08, 3.55], [6.97, 2.73, 7.23], [3.12, 0.59, 8.24], [5.58, 7.79, 6.61], [1.61, 6.14, 8.28], [3.74, 9.97, 6.08], [0.49, 1.97, 2.32], [6.84, 4.02, 3.25]], "Si": [[7.93, 0.83, 2.34], [10.05, 5.53, 2.46], [7.84, 3.63, 2.02], [6.64, 6.6, 6.62], [5.82, 8.03, 3.01], [8.7, 8.77, 5.63], [5.83, 5.14, 3.94], [8.29, 6.85, 4.25], [3.95, 10.06, 4.45], [3.72, 8.14, 0.98], [9.77, 10.78, 7.58], [2.83, 2.16, 8.04], [9.43, 4.23, 8.21], [1.72, 6.16, 6.68], [5.78, 2.02, 8.02], [1.31, 3.29, 2.71], [4.9, 1.34, 2.89], [8.25, 2.53, 6.27], [4.04, 4.02, 1.62], [4.46, 4.63, 7.02], [0.68, 0.54, 1.56], [4.16, 10.55, 7.49], [10.12, 4.87, 5.44], [7.66, 2.76, 10.15], [8.22, 0.44, 5.08], [0.4, 6.05, 9.35], [9.78, 7.54, 0.18], [1.8, 3.38, 5.51], [4.62, 5.79, 9.95], [7.55, 5.78, 9.59], [1.87, 9.63, 2.35]]}}, "density": {"method": "The volume that VASP's r²SCAN+rVV10 gave after the learned potential's quench.", "known_error": "It was 4% from the measured density (root mean square) in 45 oxide glasses and dense films.", "g_per_cm3": 2.63}, "thermal_conductivity": {"method": "Calculated by the harmonic theory of Allen and Feldman, in r²SCAN+rVV10 without spin, by our plane-wave PAW DFT code. That relaxed the cell's atoms again at its volume, to 0.003 eV/Å, and found its force constants by perturbation theory, at 500 eV and Γ. They were interpolated to 4×4×4 wavevectors, with the long-ranged forces of the Born charges. A mode's diffusivity sums its couplings to the others by the heat flux, and we gave that sum's delta function a Gaussian's standard deviation of 1.6 meV, which is four spacings of the lower half of the modes. The modes have Bose–Einstein statistics, and the structure is frozen at every temperature. Anharmonicity, the long free paths of sound waves, any electrons' heat and a film's interfaces are left out.", "known_error": "It usually reads low, and it failed its check on films. For about 55 bulk oxide glasses at room temperature, it gave a median 0.8 of the measured value, and 0.65 to 1.1 for eight in ten. About a quarter of those were measured as diffusivities, which we multiplied by our own heat capacities. For 19 oxide and nitride films the median was 0.8 too, but that range was 0.5 to 1.6, and it predicted the changes between one laboratory's films no better than assuming none. In–Zn and In–Ga–Zn oxides read 0.45 to 0.75, and no oxide of Hf or Zr could be checked. Other temperatures are nearly unchecked, and the cold values can be much lower still, as Si₃N₄'s was at 100 K.", "at_300_k_w_per_m_k": 1.02, "along_x_y_and_z_at_300_k_w_per_m_k": [0.92, 0.987, 1.14], "by_temperature_w_per_m_k": {"100 K": 0.436, "150 K": 0.652, "200 K": 0.811, "250 K": 0.927, "300 K": 1.02, "400 K": 1.14, "500 K": 1.21, "600 K": 1.26}}, "dielectric_response": {"method": "Perturbation theory in r²SCAN+rVV10 by our DFT code, on a shifted 2×2×2 mesh, with the ions' part from the harmonic modes at Γ. One soft mode can dominate that part in a cell.", "known_error": "These weren't themselves checked against measurements. In 356 oxide cells both constants were a median 2% above those of a method in VASP, whose static constant erred by about 25% against measured oxides. That one was 1.6 to 1.8 times too high for five of nine films with much La or Zr, and only 0.4 to 0.6 of the four highest measured constants, those of Nb₂O₅, SrTa₂O₆, LaLuO₃ and a bismuth borate.", "electronic_dielectric_constant": 2.71, "static_dielectric_constant": 6.14, "mean_born_charges_e": {"Al": 2.71, "N": -2.06, "O": -1.73, "Si": 3.18}}, "run_times": ["r²SCAN+rVV10 relaxation, perturbation theory with a field and Allen–Feldman sums in our DFT code (103 atoms): 447 s on 16 vCPUs (AMD EPYC)."]}